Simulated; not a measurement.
{"formula": "K3AgCu2Br8", "space_group": "P-3m1", "property": "magnetic ordering temperature, exchange couplings and magnons", "method": {"name": "r²SCAN linear response, with a classical Monte Carlo", "program": "The DFT code and UppASD 6.0.2"}, "notes": ["These values belong to the calculated collinear order, which may well not be the real one, and another order would have others.", "The spins are turned slightly, with all the electrons free to relax, and the energy is mapped on E = −Σ J e·e over pairs of unit vectors, so a positive J favours parallel spins.", "The response leaves out the U with which the crystal was relaxed.", "The model leaves out anisotropy, which can hold a collinear order against a small gain.", "The Curie–Weiss temperature is much rougher than an ordering temperature, and can have the wrong sign where couplings compete.", "A coupling's neighbours are the number of such pairs that an atom of its first site has, on average.", "The remaining notes are on the crystal's structure and ground state.", "r²SCAN+U+rVV10 can choose the wrong magnetic order, or give one to a crystal that really has none."], "caution": "Some of these results are doubtful; see the notes after them.", "structure": {"cell": {"a": 7.244, "c": 9.288}, "sites": [["K", "1a", 0, 0, 0], ["K", "2d", "1/3", "2/3", 0.3943], ["Ag", "1b", 0, 0, 0.5], ["Cu", "2d", "1/3", "2/3", 0.8141], ["Br", "2d", "1/3", "2/3", 0.0598], ["Br", "6i", 0.1668, 0.8332, 0.6814]], "relaxed_in": "r²SCAN+U+rVV10 (U = 3 eV on Cu)", "starting_structure": "a calculated one from the Alexandria database"}, "values": {"neel_temperature_K": null, "mean_field_temperature_K": null, "curie_weiss_temperature_K": -33, "model_keeps_the_order": false, "magnon_bandwidth_meV": null, "mean_spins_with_what_they_induce_μB": {"Cu": 0.59}, "chief_couplings": [{"pair": "Cu–Cu", "distance_Å": 5.42, "neighbours": 3, "spins": "opposed", "J_meV": 0.07}, {"pair": "Cu–Cu", "distance_Å": 7.18, "neighbours": 3, "spins": "opposed", "J_meV": 0.69}, {"pair": "Cu–Cu", "distance_Å": 7.24, "neighbours": 6, "spins": "parallel", "J_meV": 2.31}, {"pair": "Cu–Cu", "distance_Å": 10.2, "neighbours": 3, "spins": "opposed", "J_meV": -5.4}, {"pair": "Cu–Cu", "distance_Å": 12.51, "neighbours": 6, "spins": "opposed", "J_meV": -0.29}, {"pair": "Cu–Cu", "distance_Å": 14.49, "neighbours": 6, "spins": "parallel", "J_meV": -0.96}, {"pair": "Cu–Cu", "distance_Å": 16.17, "neighbours": 6, "spins": "opposed", "J_meV": -0.39}]}, "ground_state": {"method": "r²SCAN+U+rVV10", "program": "dft", "energy_above_hull_meV_per_atom": 67, "magnetic_order": "antiferromagnetic", "kind_of_order_is_decided_in_this_method": false}, "notes_on_the_results": {"notes": ["No d or f shell in it has a moment of over 0.25 μB, so the model takes the atoms with the largest moments for its spins. Such moments needn't act as rigid spins, so its temperatures may be far off.", "An oxide or a halide without a gap is often a false metal, whose couplings can be far from the real crystal's.", "In this calculation it is a metal.", "All of one atom's couplings add up to: Cu +25.7 meV. In such a sum each counts as positive where it favours this order. The model fades them out between 12 and 24 Å, and each sum is of the faded ones, though the chief couplings are given whole. In the model, parallel spins lie 17 meV per spin above this order, with the structure held.", "Cooled in UppASD, the model ends in another collinear order, 0.17 meV per spin below this order. That gain is 1.3% of the cooled state's energy. In that state the Cu–Cu pairs at 5.42 Å that are opposed in this order have a mean cosine of +1.00, and the Cu–Cu pairs at 9.05 Å that are opposed in this order have a mean cosine of +1.00.", "In a classical Monte Carlo (UppASD) the cooled state orders at 67 K, against 101 K in mean field. Since that state isn't the collinear order that was calculated, neither of its temperatures is given as a value. In one direction its order has next to no stiffness, since its layers or chains are hardly coupled or since couplings cancel, and a lone layer or chain of such spins never quite orders. So the Monte Carlo's figure is only an estimate: the temperature at which the order spreads across the finite sample that was simulated, or across one of its layers. Whether and where the real crystal orders would depend on its anisotropy and on quantum fluctuations, which are left out.", "The response is on a k-mesh of 288 points, with a smearing of 0.1 eV.", "A metal's distant couplings converge slowly. In our test on 142 metals of up to 16 atoms, by the force theorem, a k-mesh 1.5 times as fine, with the couplings faded out by 36 Å, changed the mean-field temperature by a median 1%. It changed those stiffnesses and magnon speeds that we would give as values by a median 3%, and one in ten by over 14%, and it reversed the order's stability against small turns in 9 of the metals.", "The remaining notes are on the crystal's structure and ground state.", "The magnetic order is undecided, since the lowest states are too close to rank with confidence.", "The ground state's Fermi level lies about 0.2 eV below a gap of about 3.0 eV, with 2 holes between them for every 14 atoms.", "The crystal comes out as a metal with its U, which suits insulators: a U favours moments, and an order of charges or orbitals that would open a gap can be missed."]}, "run_times": {"this_property": ["r²SCAN single point (14 atoms, 36 k-points, spin-polarised, light settings): 31 s on 4 vCPUs (Intel Xeon).", "r²SCAN single point with exchange couplings (14 atoms, 288 k-points, spin-polarised): 6.4 min on 16 vCPUs (Intel Xeon).", "UppASD, classical Heisenberg Monte Carlo temperature scan with the model's ground state (2 spins and 286 couplings per cell, supercells of some thousands of spins): 7.1 min on 2 vCPUs (Intel Xeon).", "Together these used 2.0 vCPU-hours."]}}